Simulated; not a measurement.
{"formula": "V2Se", "space_group": "C2/m", "property": "magnetic moments under pressure", "method": {"name": "r²SCAN, from cells of slightly less and more volume with the shape and atoms relaxed, at 0 K", "program": "dft", "known_error": "In our tests of r²SCAN on three strongly magnetic metals, the net moment's fall with pressure was within 12% of the measured one in two of them, but three times too small in YFe₂, and in 29 crystals whose d ln m/d ln V was 1 or more, another meta-GGA found no magnetic order in half, and typically differed by a factor of two in the rest."}, "notes": ["r²SCAN can give V, Cr or Mn moments that are too large, or that the real metal lacks, and may then make it far too soft. In one test, on ten metals in which a third or more of the atoms were of those elements and had at least 1 μB, three bulk moduli were 24 to 43% below the measured ones, and the rest within 18%.", "The remaining notes are on the crystal's structure and ground state.", "r²SCAN can give a metal moments that are too large, or that the real one lacks, and can choose the wrong order.", "r²SCAN's large moments on V made several metals' volumes over 5% too large in our tests."], "structure": {"cell": {"a": 13.33, "b": 3.294, "c": 8.713, "beta": 86.57}, "sites": [["V", "4i", 0.0834, 0, 0.0871], ["V", "4i", 0.2104, 0, 0.3618], ["V", "4i", 0.2618, 0, 0.883], ["V", "4i", 0.4099, 0, 0.1451], ["Se", "4i", 0.1489, 0, 0.6435], ["Se", "4i", 0.4278, 0, 0.6973]], "relaxed_in": "r²SCAN", "starting_structure": "a calculated one from the Alexandria database"}, "values": {"log_moment_slope_with_log_volume": 2.89, "hydrostatic_bulk_modulus_GPa": 79.3}, "ground_state": {"method": "r²SCAN", "program": "dft", "energy_above_hull_meV_per_atom": 115, "magnetic_order": "antiferromagnetic"}, "notes_on_the_results": {"notes": ["With 2% less and more volume (steps of 0.02 in ln V), and the shape and atoms relaxed, in the same magnetic order, the pressure changes by +1.68 and −1.49 GPa, which is a bulk modulus of 79.3 GPa. Each 1% of volume changes a by 0.29%, b by 0.37% and c by 0.34%, and the angles too.", "The integral of the spin density's size, which is 1.06 μB per atom, changes by −5.93% when squeezed and by +5.65% when stretched, so d ln m/d ln V is 2.89."]}, "run_times": {"this_property": ["r²SCAN relaxation in a fixed cell, 9 runs (24 atoms, 240 k-points, spin-polarised): from 63 s (2 steps) to 2.2 min (5 steps) on 16 vCPUs (AMD EPYC), summing to 14 min."]}}